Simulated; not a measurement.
{"layers_of": "N(CH3)2", "formula": "C2H6N", "series": "Only the coverage changes.", "face": "NiAl(110)", "about": "Part of a network of reactions for the thermal atomic layer deposition of NiAl on itself. The slab was cut from the crystal at rev-vdW-DF2's lattice (a = 2.881 Å), and is 6.2 Å thick, with its lowest 50% of atoms held and Al and Ni outermost. In rev-vdW-DF2 it had the lowest surface energy of 8 endings of 5 low-index faces that aren't polar, each in its smallest cell, at chemical potentials midway between those of the film's equilibria with its two neighbouring solids. In rev-vdW-DF2's tests of this slab with Cl, CO and an adatom, a finer k-mesh than the energies' moved an energy of adsorption by up to 0.02 eV (1.2%), a wider cell (where the site was the same) by 0.01 eV (1.1%), and more held layers by 0.04 eV (2.9%), where the percentages are of those energies' mean size.", "method": "Plane-wave PAW DFT in our DFT code. rev-vdW-DF2 made the structures and vibrations, from starts that learned potentials proposed, and r²SCAN+rVV10, optB88-vdW and RPBE are single points on those structures. optB88-vdW is close kin to rev-vdW-DF2, so their agreement shows little. RPBE has no dispersion, so it binds large fragments too weakly, to the slab and to each other. A star marks what is adsorbed. Energies are electronic, with no zero-point energy unless they say so. PET-MAD ran with D3 dispersion. The slab is Al32Ni32, with its lowest 32 atoms held, in a cell of 0.94 nm² by 25 Å, with a dipole correction. Its k-mesh is 2×2 shifted for structures and 3×3 for energies, which are extrapolated from a Gaussian smearing of 0.2 eV. Each energy had a search for lower electronic states. rev-vdW-DF2's also tested for a magnet, and the other methods have spin only where it found one. Each layer is the lowest that was found with every copy whole and touching the slab, and with no atom of the slab over about 1.8 Å from its site. It has to repeat with the cell, so an order that doesn't fit is missed. Copies may not come within bonding distance, of about 1.25 single bonds, except by metal, Si or B atoms, or as bare P. Nothing here tests a layer against breaking up, or against a compound of the film.", "known_errors": ["Against 9 binding energies of H, O and small molecules on Ru, Rh and Ir, derived from measurements, the mean absolute error was 0.33 eV (29% of the mean size) in rev-vdW-DF2, 0.49 (43%) in r²SCAN+rVV10, 0.33 (29%) in optB88-vdW and 0.29 (25%) in RPBE. In rev-vdW-DF2, all of them were too strong. RPBE's error is mostly that of NH₃ and two alkanes, which it binds too weakly or not at all. In rev-vdW-DF2, 7 differences between them of over 0.2 eV (0.61 on average) were 25% off, and 100% had the right sign. So rev-vdW-DF2 missed our pass mark (0.2 eV and 25%, with differences under 50% off and 85% right in sign). Trends between faces are barely tested. No measured case had a halogen, a precursor or a large ligand, or was on Mo or a compound.", "Against the 7 densest layers seen in vacuum on Ru and Rh, the mean absolute error was 0.10 of a layer (17% of the mean size) in rev-vdW-DF2, 0.14 (23%) in r²SCAN+rVV10, 0.10 (17%) in optB88-vdW and 0.08 (14%) in RPBE. Ours end where one more molecule binds by under 30 kT, partly at assumed temperatures, and Cl's and Br's were 56% and 31% too dense in rev-vdW-DF2, though slow sticking may limit the measured ones. Against 2 measured falls of binding with coverage on Ru, the mean absolute error was 0.18 eV (41% of the mean size) in rev-vdW-DF2, 0.15 (34%) in r²SCAN+rVV10, 0.18 (40%) in optB88-vdW and 0.07 (16%) in RPBE. So rev-vdW-DF2 met our pass mark (20% in the layers, and 0.2 eV and 50% in the falls). No measured case was of a large ligand, or on Mo or a compound.", "For 42 random fragments and faces, a search twice as long from another seed differed by 0.010 eV a copy on average over 216 counts (4% of their mean change with coverage), and 0.24 at worst, where no atom of the slab had moved by over 0.8 Å. Where one had, it was 0.037 eV a copy on average over 69 counts (11% of their mean change with coverage), and 0.23 at worst.", "In 54 random cases with no spin in the narrower cells, VASP's r²SCAN+rVV10 gave the changes in a copy's mean energy with coverage within 0.011 eV of this program's on average (2.4% of their mean size), and 0.05 eV at worst."], "search": "At each count the learned potential PET-MAD began 64 to 96 relaxations, of ordered and random arrangements and of changes to the lowest. Another learned potential also ranked the lowest, with short anneals. DFT relaxed up to 4 of each count, and a lower one may exist.", "reaction": "2 CH4(g) + NH3(g) → N(CH3)2* + 2.5 H2(g)", "how_to_read": "A further copy's energy is the mean for those added since the row before. Structures have z from the clean slab's highest atom, and leave out H. Distances between copies leave out H.", "clean_face_in_rev-vdW-DF2": {"sides_Å": [[9.98, 0.0], [-3.33, 9.41]], "repeats_of_its_smallest_cell": 8, "work_function_eV": 4.89, "highest_atoms_Å": "Al 5.82 4.70 -2.10; Al 0.83 4.70 -2.10; Al 4.16 2.35 -2.10; Al 7.48 0.00 -2.10; Al 9.15 2.35 -2.10; Al 2.49 0.00 -2.10; Al 2.49 7.06 -2.10; Al 7.48 7.06 -2.10; Ni 4.99 7.06 -2.13; Ni 0.00 7.06 -2.13; Ni 3.33 4.70 -2.13; Ni 6.65 2.35 -2.13; Ni 8.32 4.70 -2.13; Ni 1.66 2.35 -2.13; Ni 4.99 0.00 -2.13; Ni 9.98 0.00 -2.13; Al 4.16 5.88 0.00; Al -0.83 5.88 0.00; Al 2.49 3.53 0.00; Al 5.82 1.18 0.00; Al 7.48 3.53 0.00; Al 0.83 1.18 0.00; Al 0.83 8.23 0.00; Al 5.82 8.23 0.00; Ni 6.65 5.88 -0.18; Ni 1.66 5.88 -0.18; Ni 4.99 3.53 -0.18; Ni 8.32 1.18 -0.18; Ni 0.00 3.53 -0.18; Ni 3.33 1.18 -0.18; Ni 3.33 8.23 -0.18; Ni -1.66 8.23 -0.18"}, "layers": [{"copies": 1, "per_nm²": 1.1, "each_further_copy_eV": {"rev-vdW-DF2": 1.47, "r²SCAN+rVV10": 1.7, "optB88-vdW": 1.35, "RPBE": 2.61, "range": "1.26 eV, 71% of their mean size (0.35 eV without RPBE)", "signs": "agree"}, "in_rev-vdW-DF2": {"copies_by_their_bonds": {"N to 2 Al": 1}, "bonds_to_the_slab_Å": {"N–Al": "2.06"}, "mean_bader_charge_e": -0.86, "work_function_eV": 4.25, "largest_move_of_a_slab_atom_Å": 0.23, "structure_Å": "C 5.97 6.37 2.63; N 4.99 7.06 1.76; C 4.02 7.75 2.64"}}, {"copies": 2, "per_nm²": 2.1, "each_further_copy_eV": {"rev-vdW-DF2": 1.55, "r²SCAN+rVV10": 1.72, "optB88-vdW": 1.45, "RPBE": 2.82, "range": "1.37 eV, 73% of their mean size (0.27 eV without RPBE)", "signs": "agree"}, "mean_of_all_copies_eV": {"rev-vdW-DF2": 1.51, "r²SCAN+rVV10": 1.71, "optB88-vdW": 1.4, "RPBE": 2.72}, "in_rev-vdW-DF2": {"copies_by_their_bonds": {"N to 1 Al and 1 Ni": 1, "N to 2 Al": 1}, "bonds_to_the_slab_Å": {"N–Al": "1.97 to 2.06", "N–Ni": "2.11"}, "to_the_nearest_other_copy_Å": "3.52", "mean_bader_charge_e": -0.79, "work_function_eV": 3.82, "largest_move_of_a_slab_atom_Å": 0.24, "structure_Å": "C 4.16 1.94 2.47; N 5.32 2.35 1.66; C 6.28 2.94 2.61; C -1.00 0.68 2.62; N -0.01 0.00 1.77; C 0.97 -0.66 2.66"}}, {"copies": 3, "per_nm²": 3.2, "each_further_copy_eV": {"rev-vdW-DF2": 1.58, "r²SCAN+rVV10": 1.77, "optB88-vdW": 1.46, "RPBE": 2.88, "range": "1.42 eV, 74% of their mean size (0.31 eV without RPBE)", "signs": "agree"}, "mean_of_all_copies_eV": {"rev-vdW-DF2": 1.53, "r²SCAN+rVV10": 1.73, "optB88-vdW": 1.42, "RPBE": 2.77}, "in_rev-vdW-DF2": {"copies_by_their_bonds": {"N to 1 Al and 1 Ni": 2, "N to 2 Al": 1}, "bonds_to_the_slab_Å": {"N–Al": "1.97 to 2.07", "N–Ni": "2.12"}, "to_the_nearest_other_copy_Å": "3.53", "mean_bader_charge_e": -0.77, "work_function_eV": 3.52, "largest_move_of_a_slab_atom_Å": 0.24, "structure_Å": "C 2.48 7.49 2.50; N 1.32 7.08 1.68; C 0.37 6.48 2.62; C 4.17 1.91 2.50; N 5.33 2.33 1.68; C 6.28 2.93 2.62; C -1.00 0.65 2.64; N 0.00 0.00 1.78; C 1.00 -0.65 2.65"}}, {"copies": 4, "per_nm²": 4.3, "each_further_copy_eV": {"rev-vdW-DF2": 1.7, "r²SCAN+rVV10": 1.98, "optB88-vdW": 1.49, "RPBE": 2.98, "range": "1.49 eV, 73% of their mean size (0.49 eV without RPBE)", "signs": "agree"}, "mean_of_all_copies_eV": {"rev-vdW-DF2": 1.57, "r²SCAN+rVV10": 1.8, "optB88-vdW": 1.44, "RPBE": 2.82}, "in_rev-vdW-DF2": {"copies_by_their_bonds": {"N to 1 Al and 1 Ni": 2, "N to 1 Al": 2}, "bonds_to_the_slab_Å": {"N–Al": "1.86 to 1.97", "N–Ni": "2.10 to 2.11"}, "to_the_nearest_other_copy_Å": "3.28 to 3.49", "mean_bader_charge_e": -0.71, "work_function_eV": 3.81, "largest_move_of_a_slab_atom_Å": 0.43, "structure_Å": "C 7.41 7.30 2.48; N 6.21 7.05 1.66; C 5.19 6.55 2.59; C 0.40 4.60 2.43; N 0.40 5.83 1.62; C 0.69 6.92 2.55; C 5.50 2.45 3.04; N 5.83 1.26 2.29; C 6.20 0.17 3.15; C 2.06 1.13 3.03; N 0.87 1.17 2.22; C -0.32 1.30 3.03"}}, {"copies": 5, "per_nm²": 5.3, "each_further_copy_eV": {"rev-vdW-DF2": 2.34, "r²SCAN+rVV10": 2.7, "optB88-vdW": 2.06, "RPBE": 4.12, "range": "2.06 eV, 73% of their mean size (0.64 eV without RPBE)", "signs": "agree"}, "mean_of_all_copies_eV": {"rev-vdW-DF2": 1.73, "r²SCAN+rVV10": 1.98, "optB88-vdW": 1.56, "RPBE": 3.08}, "in_rev-vdW-DF2": {"copies_by_their_bonds": {"N to 1 Al": 3, "N to 2 Al": 2}, "bonds_to_the_slab_Å": {"N–Al": "1.86 to 2.04"}, "to_the_nearest_other_copy_Å": "3.03 to 3.21", "mean_bader_charge_e": -0.78, "work_function_eV": 3.78, "largest_move_of_a_slab_atom_Å": 0.58, "structure_Å": "C 0.44 2.29 2.95; N 0.83 1.18 2.13; C 1.21 0.06 2.95; C -0.23 6.89 3.30; N -0.84 5.88 2.46; C -1.44 4.88 3.30; C 6.86 1.73 2.99; N 5.82 1.17 2.16; C 4.77 0.62 2.99; C 2.28 5.35 2.59; N 3.24 4.61 1.75; C 4.00 3.72 2.65; C 6.02 6.41 2.60; N 5.07 7.15 1.75; C 4.30 8.03 2.64"}}, {"copies": 6, "per_nm²": 6.4, "mean_of_all_copies_eV": {"rev-vdW-DF2": 2.19, "r²SCAN+rVV10": 2.42, "optB88-vdW": 2.03, "RPBE": 3.66}, "in_rev-vdW-DF2": {"copies_by_their_bonds": {"N to 1 Al": 4, "N to 1 Al and 1 Ni": 1, "N to 2 Al": 1}, "bonds_to_the_slab_Å": {"N–Al": "1.86 to 2.01", "N–Ni": "2.09"}, "to_the_nearest_other_copy_Å": "2.85 to 3.03", "mean_bader_charge_e": -0.75, "work_function_eV": 3.79, "largest_move_of_a_slab_atom_Å": 1.33, "structure_Å": "C 2.52 0.46 2.21; N 1.33 0.08 1.46; C 0.41 -0.49 2.45; C 0.77 3.23 2.59; N 2.13 3.46 2.20; C 2.86 3.68 3.42; C 5.65 3.19 2.37; N 6.83 2.58 1.72; C 7.89 2.33 2.72; C 7.02 -0.37 3.69; N 5.87 0.26 3.08; C 4.99 0.64 4.16; C 5.18 6.29 2.76; N 4.05 6.27 1.87; C 2.78 6.49 2.51; C -0.05 6.85 3.45; N -0.96 6.11 2.62; C -1.90 5.46 3.51"}}, {"copies": 7, "per_nm²": 7.5, "mean_of_all_copies_eV": {"rev-vdW-DF2": 2.92, "r²SCAN+rVV10": 3.14, "optB88-vdW": 2.79, "RPBE": 4.54}, "in_rev-vdW-DF2": {"copies_by_their_bonds": {"N to 1 Al": 3, "N to 1 Al and 1 Ni": 2, "N to 2 Al": 1, "C to 1 Ni; H to 1 Ni; N to 1 Al and 1 Ni": 1}, "bonds_to_the_slab_Å": {"C–Ni": "2.30", "H–Ni": "1.75", "N–Al": "1.89 to 2.11", "N–Ni": "1.99 to 2.17"}, "to_the_nearest_other_copy_Å": "2.75 to 2.83", "mean_bader_charge_e": -0.77, "work_function_eV": 3.54, "largest_move_of_a_slab_atom_Å": 1.23, "structure_Å": "C 6.48 3.49 4.03; N 7.03 2.83 2.87; C 7.80 1.75 3.41; C 3.20 0.04 2.81; N 4.08 0.14 1.64; C 5.32 0.47 2.34; C 4.07 8.09 2.15; N 5.08 7.11 1.76; C 5.77 6.65 2.99; C 3.38 5.02 4.11; N 3.81 4.62 2.78; C 3.94 3.19 2.72; C -1.52 5.35 2.84; N -1.83 5.95 1.52; C -1.77 7.36 1.76; C 0.96 4.32 2.07; N 0.97 5.64 1.46; C 1.38 6.59 2.47; C 0.11 0.14 3.47; N 0.64 1.33 2.86; C 1.18 2.08 3.98"}}, {"copies": 8, "per_nm²": 8.5, "mean_of_all_copies_eV": {"rev-vdW-DF2": 3.47, "r²SCAN+rVV10": 3.59, "optB88-vdW": 3.43, "RPBE": 5.23}, "in_rev-vdW-DF2": {"copies_by_their_bonds": {"C to 1 Ni; H to 1 Ni; N to 1 Al": 8}, "bonds_to_the_slab_Å": {"C–Ni": "2.28", "H–Ni": "1.62", "N–Al": "1.94"}, "to_the_nearest_other_copy_Å": "2.78", "mean_bader_charge_e": -0.76, "work_function_eV": 3.29, "largest_move_of_a_slab_atom_Å": 0.18, "structure_Å": "C 1.40 -0.79 1.93; N 1.04 0.58 2.02; C 1.09 0.98 3.42; C 8.05 1.56 1.93; N 7.69 2.93 2.02; C 7.75 3.33 3.42; C 1.40 6.26 1.93; N 1.04 7.64 2.02; C 1.09 8.04 3.42; C 4.72 3.91 1.93; N 4.36 5.28 2.02; C 4.42 5.69 3.42; C -2.88 5.76 1.93; N -1.46 5.88 2.02; C -1.11 6.06 3.42; C 3.77 1.05 1.93; N 5.19 1.17 2.02; C 5.55 1.36 3.42; C 0.45 3.41 1.93; N 1.86 3.52 2.02; C 2.22 3.71 3.42; C 3.77 8.11 1.93; N 5.19 8.23 2.02; C 5.55 8.42 3.42"}}], "denser_layers": "The search stopped once further copies bound over 3.5 eV more weakly than a lone one on PET-MAD. Beyond 6 in the cell further copies bind over 3.5 eV more weakly than a lone one in rev-vdW-DF2, so those rows are forced packings. A real layer may saturate well before that, or take up more by rebuilding the face further.", "lower_structures": ["In rev-vdW-DF2, with 6 in the cell, a start in which one of the slab's atoms left its site ended 0.16 eV a cell lower, so that layer is at best metastable.", "In rev-vdW-DF2, with 7 in the cell, a start in which one of the slab's atoms left its site ended 4.59 eV a cell lower, so that layer is at best metastable."], "whether_the_methods_agree_on_further_copies": {"margin_eV": 0.05, "on_each_member's_sign": {"agree": 5, "disagree": 0}, "on_each_pair's_order": {"agree": 6, "disagree": 0, "too_close_to_tell": 4}}, "doubts": ["Some of these results are doubtful; see the notes after them."], "notes_on_the_results": {"doubts": ["With 6, 7 in the cell, atoms of the slab move by up to 1.3 Å, which the listed structures don't show. So those energies include a lifting of atoms or a rebuilding of the face, which wasn't searched for itself. They can lie several eV a cell above the lowest, so no further copy's energy is listed between such a row and the next."]}, "run_times": ["a search for a fragment's layers with the learned potential PET-MAD (136 atoms): 2,649 s on 16 vCPUs (AMD EPYC).", "anneals by molecular dynamics, and relaxations with a learned potential, and not DFT, 8 runs (73 to 136 atoms): 101 to 144 s each on one shared H100.", "relaxations with a learned potential, and not DFT, 8 runs (73 to 136 atoms): 1 to 5 s each on one shared H100.", "rev-vdW-DF2 relaxation of a slab in our DFT code, 31 runs (64 to 136 atoms): 23 to 455 s each on 16 vCPUs (AMD EPYC, Intel Xeon).", "rev-vdW-DF2 single point on a slab in our DFT code, with a search for lower electronic states, 10 runs (64 to 136 atoms): 12 to 365 s each on 16 vCPUs (AMD EPYC).", "r²SCAN+rVV10 single point on a slab in our DFT code, with a search for lower electronic states, 9 runs (64 to 136 atoms): 68 to 166 s each on 16 vCPUs (AMD EPYC).", "optB88-vdW single point on a slab in our DFT code, with a search for lower electronic states, 9 runs (64 to 136 atoms): 25 to 74 s each on 16 vCPUs (AMD EPYC).", "RPBE single point on a slab in our DFT code, with a search for lower electronic states, 9 runs (64 to 136 atoms): 17 to 45 s each on 16 vCPUs (AMD EPYC, Intel Xeon)."]}